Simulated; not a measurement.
{"formula": "GaSF", "space_group": "Pnnm", "property": "spin–orbit splittings at the band edges", "method": {"name": "r²SCAN with spin–orbit coupling", "program": "dft", "known_error": "In our tests on 11 semiconductors with no atom heavier than tellurium, r²SCAN's split-off energies were typically 5% under the measured ones (in Carrier and Wei, arXiv:cond-mat/0403409), while its gaps are usually too narrow, and its spin splittings have had only one test against measurement (Sakano et al., arXiv:1205.3005)."}, "notes": ["The bands, and so the gap, were made self-consistent with spin–orbit coupling, with no atom moved.", "The crystal has an inversion, which with time reversal keeps every level twofold, so no band's spins are split.", "The remaining notes are on the crystal's structure and ground state.", "The gap in r²SCAN+rVV10 is typically 20 to 30% too narrow, by our tests."], "structure": {"cell": {"a": 5.006, "b": 11.326, "c": 3.642}, "sites": [["Ga", "4g", 0.049, 0.1691, 0], ["S", "4g", 0.179, 0.6518, 0], ["F", "4g", 0.2158, 0.935, 0]], "relaxed_in": "r²SCAN+rVV10", "starting_structure": "a calculated one from the Open Quantum Materials Database"}, "values": {"r²SCAN_gap_without_the_coupling_eV": 3.64, "r²SCAN_gap_with_the_coupling_eV": 3.64, "valence_top_at": "Γ", "conduction_bottom_at": "Γ", "valence_spin_splitting_meV": 0, "valence_spin_splitting_coefficient_α_eV_Å": 0, "conduction_spin_splitting_meV": 0, "conduction_spin_splitting_coefficient_α_eV_Å": 0}, "ground_state": {"method": "r²SCAN+rVV10", "program": "dft", "energy_above_hull_meV_per_atom": 106, "magnetic_order": "none"}, "notes_on_the_results": {"notes": ["Without the coupling, neither edge is a threefold level that lies clear of the other bands, so no split-off energy is given."]}, "run_times": {"this_property": ["r²SCAN single point, 2 runs (12 atoms): 8 s (48 k-points) and 23 s (210 k-points) on 4 vCPUs (Intel Xeon).", "r²SCAN single point with band energies, 2 runs (12 atoms, 48 k-points): 9 s (bands at 5 k-points) and 18 s (bands at 86 k-points) on 4 vCPUs (Intel Xeon).", "r²SCAN+SOC single point with band energies (12 atoms, 48 k-points, with a search for the band edges over many further k-points): 8 s on 16 vCPUs (Intel Xeon).", "Together these used 6.0 vCPU-minutes."]}}